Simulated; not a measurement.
{"formula": "Ba2Sr3Bi3", "space_group": "P6_3/mcm", "property": "Bader charges", "method": {"name": "r²SCAN+rVV10, with Bader's analysis of an all-electron density by linearised augmented plane waves (LAPW), on the structure that was relaxed by PAW", "program": "The DFT code, after a first analysis in the DFT code", "known_error": "LAPW is used since a first analysis by PAW showed a very flat density between the atoms. There a small change of the density can create, remove or multiply the electrons outside the atoms, and the DFT code warns that even a small error or strain can change an atom's charge by over 1 e. We give no figure for LAPW's own error, and these values are for one functional, one volume and one k-mesh, and for its default basis. A larger basis can still change or remove a faint maximum."}, "notes": ["A Bader charge is not an oxidation state: in a salt it's usually smaller, and in an alloy it also counts how the atoms share the space.", "Our own script averages the atoms' charges, and gives any maximum of the density on a bond between two like atoms of a non-metal or metalloid to those atoms.", "Electrons between the atoms, as in an electride, count as an atom's unless the density has a maximum there.", "The values leave out spin–orbit coupling."], "caution": "The crystal's structure or ground state is in some doubt; see the notes after the results.", "values": {"mean_charges_e": {"Ba": 1.19, "Sr": 1.27, "Bi": -1.98}, "mean_basin_volumes_Å3": {"Ba": 29.8, "Sr": 26.8, "Bi": 59.8}, "electrons_outside_the_atoms_per_formula_unit": 0.23}, "structure": {"cell": {"a": 9.885, "c": 7.716}, "sites": [["Ba", "4d", "1/3", "2/3", 0], ["Sr", "6g", 0.2523, 0, 0.25], ["Bi", "6g", 0.6147, 0, 0.25]], "relaxed_in": "r²SCAN+rVV10", "starting_structure": "a calculated one, made by putting other elements into a structure from the Materials Project or the Crystallography Open Database and relaxing it with the learned potential PET-OMat"}, "ground_state": {"method": "r²SCAN+rVV10", "program": "dft", "energy_above_hull_meV_per_atom": 17, "magnetic_order": "ferromagnetic", "kind_of_order_is_decided_in_this_method": false}, "notes_on_the_results": {"notes": ["The density has maxima away from the nuclei, whose 0.23 electrons per formula unit belong to no atom.", "Those maxima are faint: on the way to a nearby nucleus the density falls by at most 0.27%. The charges of a formula unit's atoms add up to the electrons outside the atoms, and so depend on them too.", "No other run in this record confirms LAPW's figures.", "The LAPW run was spin-polarised, and its cell of 16 atoms ended with an absolute magnetisation of 1.88 μB, for the first analysis's 1.88. Its warning lost_moment compares with the moments that it began with.", "The basins leave out 2% of the cell, where the density is under 0.001 electrons per bohr³ or belongs to no atom.", "The remaining notes are on the crystal's structure and ground state.", "The magnetic order is undecided, since a rougher run with opposed spins, which are slight within the atomic spheres, ended near or below parallel spins and wasn't followed up. DFT often gives a metal weak moments that the real one lacks, so this one's may not be real."]}, "run_times": {"this_property": ["r²SCAN+rVV10 single point with Bader charges (16 atoms, 175 k-points, spin-polarised): 59 s on 16 vCPUs (AMD EPYC).", "r²SCAN+rVV10 all-electron LAPW single point with Bader charges (16 atoms, 175 k-points, spin-polarised): 10 min on 4 vCPUs (Intel Xeon).", "Together these used 56 vCPU-minutes."]}}